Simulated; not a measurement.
{"formula": "Fe5Rh2Pt", "space_group": "I4/mmm", "property": "orbital make-up of the electronic states", "method": {"name": "r²SCAN, with Löwdin's projections of the states", "program": "our DFT code", "known_error": "In our tests on 61 crystals, our DFT code and VASP agreed within 0.05 eV on a centre and 1 point on a share nine times in ten, but another choice of orbitals often changes a share by 10 to 60% of itself, and typically moves a centre by 0.1 eV, or by 0.3 for an early metal's d and 0.7 for a metal's p."}, "notes": ["Our DFT code projects the states on free atoms' orbitals, made orthogonal by Löwdin's method, and our own script averages over energy, so counts and shares are approximate.", "A shell's centre is the mean energy of the middle 80% of its filled states, over all its element's atoms, and its marks are the means around their 10% and 90% points. Its count includes its share of the bonds, so a formally empty shell has one too.", "Energies are from the Fermi level, and states are counted down to −12 eV. A shell may have gaps between its marks, so its centre is a mean and needn't be a level. Weight in a distant band can pull a mark far out, and the centre too.", "Densities of states are of both spins, and are converged to about 5%, except beside narrow peaks and in dips. Those at the Fermi level are averaged over about 0.1 eV, so beside a steep edge they take in its tail.", "The rest of the states lies in shells that aren't named, such as most elements' outer s, or in no orbital, as between the atoms. Most metals' empty p shells aren't projected on, so their neighbours' counts and shares take in part of that weight.", "These states are calculated without spin–orbit coupling, which would split Pt 5d.", "The remaining notes are on the crystal's structure and ground state.", "r²SCAN puts the magnetic metals Cr, Fe and Co too low in energy beside many of their compounds, so one that has been made can seem unstable, most of all where that element is among its competing phases.", "The magnetic orders were compared without spin–orbit coupling, which is strong on Rh, and can change which is lowest.", "r²SCAN can give a metal moments that are too large, or that the real one lacks, and can choose the wrong order."], "caution": "The crystal's structure or ground state is in some doubt; see the notes after the results.", "values": {"filled_shells": {"Fe 3d": {"electrons_per_atom": 6.6, "centre_eV": -3.47, "lower_mark_eV": -5.7, "upper_mark_eV": -1.2}, "Rh 4d": {"electrons_per_atom": 8.4, "centre_eV": -3.34, "lower_mark_eV": -5.6, "upper_mark_eV": -1.6}, "Pt 5d": {"electrons_per_atom": 9.0, "centre_eV": -4.59, "lower_mark_eV": -6.3, "upper_mark_eV": -2.2}}, "states_at_the_fermi_level_per_eV_per_atom": 0.75, "mean_states_per_eV_per_atom_in_ranges_from_the_fermi_level": {"−1.5 to 0 eV": 0.62, "−0.3 to 0 eV": 0.47, "0 to 0.3 eV": 1.04, "0 to 1.5 eV": 1.07}, "shares_at_the_fermi_level_percent": {"Fe 3d": 68, "Rh 4d": 10, "Pt 5d": 8, "the rest": 14}, "states_at_the_fermi_level_per_eV_per_atom_of_its_element": {"Fe 3d": 0.82, "Rh 4d": 0.29, "Pt 5d": 0.46}}, "structure": {"cell": {"a": 4.215, "c": 11.907}, "sites": [["Fe", "2a", 0, 0, 0], ["Fe", "8g", 0, 0.5, 0.1243], ["Rh", "4e", 0, 0, 0.2501], ["Pt", "2b", 0, 0, 0.5]], "relaxed_in": "r²SCAN", "starting_structure": "a calculated one from the Alexandria database"}, "ground_state": {"method": "r²SCAN", "program": "our DFT code", "energy_above_hull_meV_per_atom": 32, "magnetic_order": "ferromagnetic"}, "notes_on_the_results": {"notes": ["Within 1.5 eV of the Fermi level the density of states, per eV and atom and averaged over about 0.1 eV, is highest (1.28) at +1.20 eV. Within 1.5 eV of the Fermi level it is lowest (0.13) at −0.40 eV.", "The remaining notes are on the crystal's structure and ground state.", "The crystal's relaxation moved far from the starting structure."]}, "run_times": {"this_property": ["Our DFT code, r²SCAN single point with density of states (8 atoms, 9×9×9 k-mesh, 17×17×17 k-mesh for the density of states, spin-polarised): 76 s on 16 vCPUs (Intel Xeon)."]}}